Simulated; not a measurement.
{"material": "amorphous Hf₀.₈Zr₀.₂O₁.₂₂N₀.₅₂ on Ge", "family": "amorphous insulators on silicon, germanium and other cubic channels", "design": {"channel": "Ge", "host": "Hf", "guest": "Zr", "share": 0.2, "nitrogen": 0.3}, "what": "one cell of amorphous Hf₀.₈Zr₀.₂O₁.₂₂N₀.₅₂", "formula": "Hf28Zr7N18O43", "method": "Quenched from the melt with the learned potential PET-MAD, which also gave the vibrations, and relaxed with its cell in r²SCAN (our DFT code). The gap with vibrations is from one snapshot, so its difference from the gap at rest is noisy. A gap is at Γ. It passes over one filled level for every 20 anions, and up to as many empty ones that are spread over fewer than ten atoms. The optical permittivity is from r²SCAN in VASP.", "check_against_measurements": {"summary": "This method failed its check, against internal photoemission from one group on 12 channels and photoemission from seven groups on silicon. Between channels, a change in the insulator's conduction edge over the channel's valence edge was 0.68 eV off (root mean square), where 0.5 was allowed and predicting no change gives 0.70. A change of insulator was 0.69 eV off for electrons, against 0.64, and 0.87 for holes, against 0.92. Without silica, both were about twice as far off as predicting no change. Against internal photoemission, the conduction edges of insulators other than silica lay 0.5 eV too low on silicon, on average, and 0.5 eV too high on germanium. Barriers for holes were 0.7 eV too high on average, and Al₂O₃'s and HfO₂'s on silicon 0.9 to 2.3 eV too high. Nine of the alloy channels weren't compared, SiGe among them. The channel's gap, which the barrier for electrons subtracts, is unchecked, as are the density, the permittivity and the bonds.", "properties": {}}, "caveats": ["By our own rule, a cell is partly crystallised if its cations' strongest Bragg peak is over half a perfect crystal's. Glassy ones have 0.15 to 0.4 of it, and some lie between.", "The hybrid's gaps of these glasses can miss those of real films by about 2 eV either way. Silica's is 9.9 eV against a measured 8.9 (Afanas'ev and Stesmans, 2000)."], "quench_ps": 13.8, "partly_crystallised": false, "density_g_cm3": 8.398, "optical_permittivity_zz": 4.92, "gap_ev": {"r2scan": 3.22, "hse06": 4.06, "dielectric_dependent_pbe0": 4.43, "dielectric_dependent_pbe0_with_vibrations": 4.171}, "cations": {"Hf": {"anions_around": 6.071, "median_bond_angstrom": 2.118}, "Zr": {"anions_around": 6.429, "median_bond_angstrom": 2.163}}, "largest_force_left_ev_angstrom": 0.043, "structure_from_learned_potential": {"lattice_angstrom": [[10.926, 0.0, 0.0], [0.0, 10.926, 0.0], [0.0, 0.0, 10.926]], "sites_fractional": [["O", 0.3071, 0.8912, 0.0478], ["Hf", 0.2856, 0.9407, 0.4464], ["O", 0.7513, 0.6677, 0.9749], ["O", 0.4875, 0.2843, 0.7681], ["Hf", 0.2815, 0.6653, 0.642], ["O", 0.1244, 0.9575, 0.8381], ["N", 0.2113, 0.6466, 0.0598], ["Zr", 0.0631, 0.6999, 0.3622], ["N", 0.965, 0.4333, 0.9958], ["O", 0.2031, 0.5944, 0.2958], ["N", 0.0501, 0.3992, 0.4698], ["O", 0.0168, 0.4711, 0.7617], ["O", 0.9925, 0.6983, 0.9342], ["O", 0.713, 0.294, 0.0643], ["Hf", 0.4406, 0.0181, 0.0103], ["Hf", 0.1759, 0.1841, 0.1687], ["O", 0.3309, 0.5336, 0.5111], ["O", 0.9403, 0.8362, 0.3391], ["Hf", 0.1635, 0.8098, 0.9594], ["Zr", 0.8946, 0.993, 0.2388], ["N", 0.7534, 0.8368, 0.1767], ["O", 0.2315, 0.2739, 0.7484], ["Hf", 0.6118, 0.7091, 0.0938], ["Hf", 0.6577, 0.2175, 0.2199], ["Hf", 0.7354, 0.2674, 0.5328], ["N", 0.3399, 0.1867, 0.0687], ["O", 0.3609, 0.0818, 0.835], ["O", 0.3619, 0.0721, 0.5944], ["N", 0.3863, 0.5383, 0.7419], ["N", 0.7302, 0.3589, 0.3504], ["O", 0.7444, 0.0759, 0.3103], ["O", 0.2109, 0.4143, 0.9369], ["Hf", 0.5992, 0.9429, 0.2729], ["Hf", 0.6832, 0.5526, 0.6666], ["O", 0.8917, 0.1791, 0.4987], ["Hf", 0.5183, 0.1115, 0.6951], ["O", 0.6979, 0.2043, 0.7034], ["O", 0.5685, 0.1767, 0.5175], ["Hf", 0.8704, 0.8102, 0.0158], ["Zr", 0.3315, 0.6989, 0.1976], ["O", 0.587, 0.0661, 0.8727], ["O", 0.6308, 0.6372, 0.4778], ["O", 0.4293, 0.5331, 0.2584], ["O", 0.6017, 0.9513, 0.657], ["Hf", 0.3981, 0.3688, 0.1552], ["Zr", 0.2042, 0.0819, 0.7161], ["N", 0.7144, 0.4588, 0.8234], ["N", 0.3674, 0.8041, 0.5598], ["Hf", 0.9076, 0.4334, 0.3377], ["Hf", 0.418, 0.1771, 0.4078], ["Zr", 0.0986, 0.5032, 0.1214], ["N", 0.8308, 0.9206, 0.875], ["O", 0.6165, 0.7283, 0.712], ["Zr", 0.3999, 0.3946, 0.6286], ["O", 0.1126, 0.657, 0.5508], ["Hf", 0.6579, 0.8905, 0.8268], ["Hf", 0.9681, 0.0557, 0.9059], ["O", 0.4485, 0.6526, 0.0406], ["Hf", 0.339, 0.5604, 0.9226], ["O", 0.0482, 0.0785, 0.2929], ["Hf", 0.0657, 0.3182, 0.8533], ["Hf", 0.8766, 0.5546, 0.8797], ["O", 0.5623, 0.856, 0.9768], ["N", 0.9846, 0.2985, 0.2408], ["Hf", 0.9741, 0.5325, 0.5969], ["Hf", 0.3476, 0.2751, 0.9022], ["O", 0.8495, 0.6311, 0.7029], ["Hf", 0.2226, 0.4342, 0.3985], ["Hf", 0.5822, 0.4812, 0.3641], ["Hf", 0.9068, 0.2716, 0.0736], ["N", 0.5042, 0.3019, 0.2927], ["N", 0.4478, 0.41, 0.9833], ["N", 0.2191, 0.3642, 0.2136], ["O", 0.4665, 0.9736, 0.4029], ["Hf", 0.5552, 0.8061, 0.551], ["O", 0.2183, 0.8207, 0.3235], ["N", 0.3014, 0.2936, 0.4894], ["Hf", 0.6831, 0.2873, 0.8691], ["N", 0.0755, 0.1902, 0.0054], ["N", 0.9676, 0.5856, 0.2337], ["O", 0.864, 0.0823, 0.0822], ["O", 0.14, 0.0409, 0.5357], ["Hf", 0.0561, 0.1883, 0.4428], ["O", 0.8955, 0.6212, 0.4493], ["O", 0.8629, 0.2282, 0.8837], ["O", 0.8131, 0.4304, 0.5791], ["O", 0.6746, 0.5966, 0.2403], ["O", 0.2426, 0.7183, 0.8187], ["O", 0.5725, 0.4233, 0.5555], ["O", 0.0223, 0.9072, 0.062], ["Zr", 0.7767, 0.7207, 0.343], ["O", 0.6857, 0.858, 0.4256], ["O", 0.2753, 0.0946, 0.321], ["N", 0.5495, 0.0729, 0.1544], ["O", 0.4995, 0.7922, 0.2271], ["O", 0.0352, 0.1561, 0.7526]]}, "structure_after_r2scan": {"lattice_angstrom": [[10.749, 0.102, 0.271], [0.102, 10.919, -0.179], [0.271, -0.179, 11.089]], "sites_fractional": [["O", 0.3011, 0.9002, 0.0446], ["Hf", 0.2915, 0.9305, 0.46], ["O", 0.7494, 0.6829, 0.9615], ["O", 0.4837, 0.2788, 0.7643], ["Hf", 0.2836, 0.6587, 0.6444], ["O", 0.1172, 0.9571, 0.8441], ["N", 0.2119, 0.6509, 0.062], ["Zr", 0.0619, 0.7084, 0.3715], ["N", 0.9586, 0.4487, 0.9802], ["O", 0.192, 0.5925, 0.2956], ["N", 0.0618, 0.3998, 0.4522], ["O", 0.0287, 0.4761, 0.7497], ["O", 0.9967, 0.7084, 0.9336], ["O", 0.6863, 0.3074, 0.065], ["Hf", 0.4418, 0.017, 0.0151], ["Hf", 0.1545, 0.206, 0.1536], ["O", 0.3475, 0.5259, 0.5085], ["O", 0.9415, 0.8466, 0.3411], ["Hf", 0.1667, 0.8115, 0.9616], ["Zr", 0.9064, 0.0032, 0.2466], ["N", 0.7515, 0.8306, 0.1778], ["O", 0.2323, 0.2686, 0.7475], ["Hf", 0.6112, 0.7029, 0.0942], ["Hf", 0.6675, 0.2016, 0.2152], ["Hf", 0.7453, 0.2567, 0.5294], ["N", 0.3379, 0.1866, 0.0693], ["O", 0.3565, 0.0785, 0.8398], ["O", 0.3659, 0.0659, 0.6032], ["N", 0.3754, 0.524, 0.7404], ["N", 0.7369, 0.3511, 0.3446], ["O", 0.7382, 0.0677, 0.325], ["O", 0.2089, 0.4154, 0.9366], ["Hf", 0.6014, 0.9345, 0.2752], ["Hf", 0.6849, 0.5449, 0.6602], ["O", 0.9151, 0.1856, 0.4941], ["Hf", 0.5262, 0.1039, 0.6938], ["O", 0.6991, 0.2086, 0.7016], ["O", 0.566, 0.1747, 0.5208], ["Hf", 0.8683, 0.8203, 0.0185], ["Zr", 0.3301, 0.6888, 0.2014], ["O", 0.5817, 0.0571, 0.8723], ["O", 0.6379, 0.6264, 0.4778], ["O", 0.4249, 0.5243, 0.262], ["O", 0.6149, 0.9419, 0.6603], ["Hf", 0.4127, 0.3537, 0.1487], ["Zr", 0.2069, 0.0734, 0.7247], ["N", 0.715, 0.4657, 0.8204], ["N", 0.3743, 0.7957, 0.567], ["Hf", 0.9111, 0.4345, 0.3399], ["Hf", 0.4207, 0.1678, 0.4081], ["Zr", 0.0827, 0.5085, 0.1185], ["N", 0.8261, 0.9302, 0.8854], ["O", 0.6142, 0.7191, 0.7134], ["Zr", 0.3974, 0.3806, 0.6261], ["O", 0.1179, 0.6586, 0.5535], ["Hf", 0.6584, 0.8824, 0.831], ["Hf", 0.9586, 0.068, 0.8984], ["O", 0.4541, 0.6343, 0.0437], ["Hf", 0.3399, 0.5557, 0.923], ["O", 0.0471, 0.1144, 0.2869], ["Hf", 0.0631, 0.3256, 0.8449], ["Hf", 0.8783, 0.5682, 0.8671], ["O", 0.5581, 0.851, 0.9812], ["N", 0.9939, 0.3456, 0.1997], ["Hf", 0.9825, 0.5279, 0.5885], ["Hf", 0.3403, 0.2682, 0.9016], ["O", 0.8506, 0.629, 0.6953], ["Hf", 0.2426, 0.4357, 0.3871], ["Hf", 0.5818, 0.4725, 0.3661], ["Hf", 0.8827, 0.2986, 0.0613], ["N", 0.5033, 0.2966, 0.299], ["N", 0.4565, 0.3955, 0.9705], ["N", 0.2313, 0.3702, 0.2061], ["O", 0.466, 0.9721, 0.4061], ["Hf", 0.5647, 0.7961, 0.5563], ["O", 0.2249, 0.816, 0.3339], ["N", 0.2867, 0.2843, 0.491], ["Hf", 0.6574, 0.3051, 0.8693], ["N", 0.065, 0.201, 0.9943], ["N", 0.9537, 0.6025, 0.2367], ["O", 0.8411, 0.1226, 0.1211], ["O", 0.1406, 0.0255, 0.5525], ["Hf", 0.1003, 0.1818, 0.455], ["O", 0.9001, 0.6223, 0.4527], ["O", 0.8466, 0.2314, 0.8881], ["O", 0.8219, 0.4238, 0.5692], ["O", 0.6697, 0.5912, 0.2359], ["O", 0.2553, 0.721, 0.8234], ["O", 0.5771, 0.4156, 0.5559], ["O", 0.0055, 0.9278, 0.0779], ["Zr", 0.783, 0.7089, 0.3305], ["O", 0.6828, 0.8465, 0.4202], ["O", 0.2605, 0.0886, 0.3534], ["N", 0.548, 0.0668, 0.1626], ["O", 0.4921, 0.7906, 0.224], ["O", 0.0317, 0.1574, 0.7519]]}, "run_times": ["r²SCAN and HSE06 on the channel's crystal in our DFT code (8 atoms): 44 s on 16 vCPUs (Intel Xeon).", "melt, quench and vibrations of the glass with PET-MAD, 6 runs (96 atoms): 1,686 to 1,730 s each on 4 vCPUs (AMD EPYC).", "r²SCAN relaxation of the glass in our DFT code, 6 runs (96 atoms): 181 to 949 s each on 16 vCPUs (AMD EPYC, Intel Xeon).", "levels of the glass in our DFT code, once with HSE06 and twice with dielectric-dependent PBE0, 6 runs (96 atoms): 407 to 654 s each on 16 vCPUs (AMD EPYC, Intel Xeon).", "melt and quench of the insulator on the channel with PET-MAD, 10 runs (228 atoms): 990 to 1,280 s each on 16 vCPUs (AMD EPYC).", "r²SCAN relaxation of the stack in our DFT code, 10 runs (228 atoms): 233 to 1,246 s each on 16 vCPUs (AMD EPYC, Intel Xeon)."]}